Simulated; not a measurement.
{"formula": "Cu2MgSiSeS3", "space_group": "Cm", "property": "point defect", "of": {"defect": "Mn on Mg's site"}, "method": {"name": "HSE06 supercell at one k-point, with the atoms held where r²SCAN left them after a search in PBEsol, and corrected for its size", "program": "VASP 6.6.1, with our DFT code for the band gap and the permittivities, and pydefect 0.10.1 for the correction", "known_error": "Twelve levels of V to Ni in five semiconductors, none an oxide or halide, lay 0.2 eV too near the valence band on average and up to 0.75."}, "notes": ["Charges from +3 to −3 were calculated, in a supercell of 48 atoms whose images lie 10.1 Å apart. There, at one mean-value k-point, away from Γ, VASP relaxed 42 defect structures with PBEsol, and then, with r²SCAN, the best at each charge that the defect held. A relaxation stops, often at its first step in the second functional, once it is predicted to gain under 4 meV more in the first or 8 meV in the second, and that gain is counted. One that runs out of steps may have up to 50 meV left. The size correction (after Kumagai and Oba) uses a static permittivity of 8.4 to 8.6 by axis.", "VASP then ran HSE06 on four of the defect's structures and on the perfect cell, with the atoms held. Those are the states that were stable in r²SCAN or might become so, with any other spin that lay lowest in PBEsol but that neither of the two could hold, and the hybrid hasn't tested any other charge. The valence-band top is the perfect cell's highest level, moved by r²SCAN's step from its k-point to the true top, and the gap of 2.7 eV is HSE06's by our DFT code.", "Where Mn has a partly filled d or f shell, its levels are less sure, since its structures and spins come from semilocal functionals, and a hybrid too can misplace such a shell.", "Only the nearest neighbours are listed, so longer bonds may be left out.", "The remaining notes are on the crystal's structure and ground state.", "r²SCAN puts Cu's and Ag's filled d levels too high, so such a compound's gap is typically 0.6 to 1.1 eV too narrow, and can close."], "caution": "Some of these results are doubtful; see the notes after them.", "values": {"host_band_gap_eV": 2.69, "stable_charges": [0], "transition_levels": []}, "structure": {"cell": {"a": 7.73, "b": 7.718, "c": 6.441, "beta": 126.28}, "sites": [["Cu", "4b", 0, 0.236, 0], ["Mg", "2a", 0.4921, 0, 0.4727], ["Si", "2a", 0.9837, 0, 0.4826], ["Se", "2a", 0.3494, 0, 0.746], ["S", "2a", 0.8867, 0, 0.7336], ["S", "4b", 0.3639, 0.2769, 0.234]], "relaxed_in": "r²SCAN", "starting_structure": "a calculated one from the Open Quantum Materials Database"}, "ground_state": {"method": "r²SCAN", "program": "our DFT code", "energy_above_hull_meV_per_atom": 15, "magnetic_order": "none"}, "notes_on_the_results": {"notes": ["The defect is neutral at every Fermi level, with no level found in the gap. No positive state was found to be stable in the gap. No negative state was found to be stable in the gap (though the crossing (0/−1) lies only 0.35 eV inside the conduction band).", "Counting from the valence-band top, the study from r²SCAN's energies, in the same gap, has no level in the gap.", "At a charge of 0, with five unpaired electrons and 97% of the atoms' spin on one Mn, it has 3 S at 2.46 Å and 1 Se at 2.58 Å, where Mg had 3 S at 2.47 Å and 1 Se at 2.57 Å.", "In HSE06 some of the charge is in a band at a charge of +3 and +1, so those are left out.", "HSE06 often makes so wide a gap too narrow, by a few tenths of an eV or, in the widest, by over 2 eV, so levels may lie further from one edge or both than is given, and one just inside the true gap may be missed."]}, "run_times": {"this_property": ["Our DFT code, r²SCAN single point (8 atoms, 60 k-points): 10 s on 4 vCPUs (AMD EPYC).", "Our DFT code, HSE06 single point with band energies (8 atoms, 60 k-points, bands at 3 k-points): 53 s on 16 vCPUs (AMD EPYC).", "Our DFT code, r²SCAN single point with band energies (8 atoms, 128 k-points, bands at 4 k-points): 16 s on 4 vCPUs (AMD EPYC).", "Our DFT code, r²SCAN DFPT Γ-point phonons, permittivity and Born charges with their ground state (8 atoms, 100 k-points, further k-points of its own for the field's response): 38 s on 16 vCPUs (AMD EPYC).", "pydefect, finite-size charge corrections, 51 runs: 2 to 4 s each on 4 vCPUs (AMD EPYC), summing to 2.1 min.", "Its runs, timed or not, include those on the perfect crystal, and the semilocal search for the defect's structures."]}}